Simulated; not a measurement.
{"formula": "BaFePuO6", "space_group": "P-31c", "property": "electric field gradients and quadrupole couplings", "method": {"name": "r²SCAN+U (U = 2.5 eV on Fe and 1 eV on Pu)", "program": "dft", "known_error": "In our tests on 74 crystals, none a known magnet or with a U, 83 quadrupole couplings lay typically 10% from the measured ones, but small ones can be far off, and in four salts with nearly degenerate d orbitals Fe's Mössbauer splittings were mostly 1.6 to 3 times too large."}, "notes": ["The gradients are for atoms at rest. Vzz is the tensor's principal value of largest size. A coupling is the size of eQVzz/h, for the isotope's tabulated quadrupole moment Q (Stone, IAEA, INDC(NDS)-0833, 2021).", "Spin–orbit coupling is left out, which can move the gradients at and beside Pu. In our tests it moved some heavy elements' by next to nothing, and Bi's in Bi₂Se₃ by over half.", "The gradients are those of the magnetic state, whose order, uneven filling of the orbitals or slight distortion can give a site a gradient or an asymmetry that the structure's symmetry forbids. Where it makes a site's atoms differ, the largest is given. An NQR line leaves out the hyperfine field of that order, which would split it.", "The remaining notes are on the crystal's structure and ground state.", "In our tests on oxides, the gap in r²SCAN with a U missed measured ones by 0.5 eV on average, and was about as often too wide as too narrow.", "With spin–orbit coupling a gap in r²SCAN+U is usually too narrow, so it needn't be nearer the real one than the gap without.", "r²SCAN+U can choose the wrong magnetic order, or give one to a crystal that really has none."], "caution": "The crystal's structure or ground state is in some doubt; see the notes after the results.", "values": {"sites": {"Ba": {"Vzz_1e21_V_per_m2": -11.7, "asymmetry": 0.0, "isotope": "137Ba", "quadrupole_coupling_size_MHz": 66.8, "highest_NQR_line_MHz": 33.4}, "Fe": {"Vzz_1e21_V_per_m2": 1.2, "asymmetry": 0.0}, "Pu": {"Vzz_1e21_V_per_m2": null}, "O": {"Vzz_1e21_V_per_m2": 4.52, "asymmetry": 0.69, "Vzz_axis": "at 18° to its shortest bond (to Pu)", "isotope": "17O", "quadrupole_coupling_size_MHz": 2.8, "highest_NQR_line_MHz": 0.779}}}, "structure": {"cell": {"a": 5.362, "c": 11.554}, "sites": [["Ba", "2b", 0, 0, 0], ["Fe", "2c", "1/3", "2/3", 0.25], ["Pu", "2d", "2/3", "1/3", 0.25], ["O", "12i", 0.0042, 0.3772, 0.6543]], "relaxed_in": "r²SCAN+U (U = 2.5 eV on Fe and 1 eV on Pu)", "starting_structure": "a calculated one from the Alexandria database"}, "ground_state": {"method": "r²SCAN+U", "program": "dft", "energy_above_hull_meV_per_atom": 109, "magnetic_order": "ferromagnetic", "kind_of_order_is_decided_in_this_method": false}, "notes_on_the_results": {"notes": ["In 10²¹ V/m², Vzz comes out as +14.3 (asymmetry 0.00) at Pu. That isn't given as a value, since the f shell may be partly filled, and this calculation can't be relied on for which of its orbitals are filled.", "By Löwdin's projections, O's p orbital along the axis of Vzz holds 1.51 electrons, and the two across it 1.64 each on average. These counts move charge from anions to cations, so they compare only between sites with like neighbours, and to about 0.03 electron. In our tests an imbalance of under 0.2 electron followed the gradient poorly.", "The remaining notes are on the crystal's structure and ground state.", "The ground state's moments on plutonium are the spins alone, without the orbital moments that spin–orbit coupling brings. The real moments on plutonium, and their order, may be quite different, or they may vanish.", "The magnetic order is undecided, since the lowest states are too close to rank with confidence.", "The gap depends on the order: in r²SCAN+U and on the same k-points, another state, with opposed spins and no net moment, has a gap that is 0.13 eV wider.", "The electrons with a U may settle in several states, and this is the lowest that a search found in this cell."]}, "run_times": {"this_property": ["r²SCAN+U single point with electric field gradients (18 atoms, 192 k-points, spin-polarised): 38 s on 16 vCPUs (Intel Xeon).", "r²SCAN+U single point (18 atoms, 192 k-points, spin-polarised): 43 s on 16 vCPUs (Intel Xeon).", "Together these used 22 vCPU-minutes."]}}